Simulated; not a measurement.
{"material": "amorphous SiO₂/largely crystalline HfO₂ with an oxide layer of 50% Tc and 50% Yb", "family": "dipole layers between amorphous silica and largely crystalline hafnia", "design": {"dopant": "Tc", "codopant": "Yb", "share": 50}, "added_cations_1e14_per_cm2": {"Tc": 3.63, "Yb": 3.63}, "method": "Learned potentials made this structure. NEP89 quenched the two films, and PET-MAD relaxed them, and then, with every mass set to 25 u, melted the middle of the stack at 5000 K, held it at 3200 K for 4.5 ps, cooled it to 1400 K in 9 ps and then to 100 K, and relaxed it. r²SCAN in VASP at 420 eV (PAW, Γ point, dipole correction) then relaxed it for up to 12 steps, towards 0.12 eV/Å. Atoms tagged 0 stayed where the potentials put them, and those tagged 2 moved as one body. A threshold shift is the vacuum step of a blank, which is the same stack with a layer of HfO₂, less this stack's. The learned potential is poor for open 4f shells, so it melted Lu in place of Yb, and only the DFT relaxation tells the two apart. There Yb is trivalent, with its 4f electrons held in the core, so their levels are left out of the gap. In trials with Tc alone, no chain of bonds joined the silica to the hafnia in 8 of 11 cells. The shift of such a cell is that of two separate faces with the oxide between them, and not of a bonded gate stack. Our DFT code has no PAW file of Eu, Gd or Yb with 4f in the core, so VASP calculated these cells. The undoped ones are our DFT code's.", "check_against_measurements": "This method missed its check: for six elements, differences between mean shifts were 0.32 V off, where 0.25 was allowed and predicting no change gives 0.44. That supports a large change's direction, and not its size. The other quantities are unchecked. No measured shift was compared for Tc. No measured shift was compared for Yb.", "limits": "There is no silicon channel, gate metal or fixed charge, and the layer was put at the interface by hand. The potentials have no explicit long-range electrostatics. PET-MAD's energies favour large dipoles more than r²SCAN's do, so it probably exaggerates differences between layers. The slab's free faces can set its gap. The melt's height is fixed by an assumed volume for each oxide, which the added thickness mostly repeats.", "note": "This is one small glass. Its step scatters from glass to glass by 0.6 to 1.2 V, depending on the layer, so only the mean of many is a prediction. A state's shares are of its weight inside VASP's PAW spheres, and another division would give other shares.", "zero_of_the_shifts": "The blank only adds HfO₂ to HfO₂, which should shift nothing, yet its vacuum step lies 0.26 ± 0.05 V from that of the stack with no layer, for an unknown cause. So the zero of these shifts is unsure by about that much, and those from the blank were mostly more negative than the measured ones.", "r2SCAN": {"vacuum_step_hafnia_less_silica_eV": -0.725, "slab_gap_eV": 0.765, "highest_filled_state_shares": {"Si": 0.0, "O": 0.93, "Hf": 0.07, "Yb": 0.0, "Tc": 0.0}, "lowest_empty_state_shares": {"Si": 0.01, "O": 0.38, "Hf": 0.0, "Yb": 0.03, "Tc": 0.58}, "threshold_shift_V": -1.07, "largest_force_left_eV_per_angstrom": 0.225, "dopants": {"Tc": {"effective_coordination_number": 4.08, "oxygen_bond_angstrom": 1.724, "share_of_its_oxygens_on_Si": 0.06, "share_of_its_oxygens_on_Hf": 0.35}, "Yb": {"effective_coordination_number": 5.01, "oxygen_bond_angstrom": 2.191, "share_of_its_oxygens_on_Si": 0.35, "share_of_its_oxygens_on_Hf": 0.24}}, "Si_O_Si_bridges": 45, "oxygens_on_one_Si": 6, "O_O_bonds": 0}, "structure_from_the_learned_potentials": {"cell_angstrom": [10.5, 10.5, 31.0], "elements": "Si O O Si O O Si O O O O O O O O O O O Si Si O Si O O O O Si Si O O Si O O Si Si O Si O Si Si O O O O Si Si O O O O O O O Si Si O O O Si Si Si O O Si O O O Si O O O Si O O O O Hf O O O O Hf O O O O Hf O O O O O O Hf O Hf O O Hf O O O O Hf Hf Hf Hf Hf O Hf Hf Hf Hf O Hf Hf Hf O Hf O O O O Hf O Hf O O O O O O O O O O Hf O O Hf O Hf O O O O O O Yb Tc Tc O O O O O O O Tc O O O O O Yb O O Tc Yb Yb O O", "tags": "0010011010001101100100001001101110110010011110000110110111001001011101011112112111121122221212222122122211212111212211221112211122121222112221121111111111111111111111111111", "positions_angstrom": [[9.808, 4.388, 6.206], [6.827, 3.411, 8.0], [10.051, 6.421, 12.044], [0.954, 9.727, 6.654], [6.502, 7.398, 5.658], [4.782, 6.726, 10.157], [2.97, 4.472, 9.362], [2.878, 5.903, 8.562], [8.778, 7.555, 9.967], [0.759, 0.532, 5.668], [5.803, 4.938, 6.21], [9.678, 7.114, 7.661], [5.229, 5.652, 12.509], [5.273, 9.989, 10.515], [9.866, 4.404, 7.821], [3.319, 8.552, 9.273], [9.732, 1.517, 12.215], [4.779, 7.23, 7.495], [6.358, 0.833, 6.642], [8.922, 0.307, 11.431], [8.28, 4.0, 5.812], [10.03, 7.358, 6.098], [0.396, 3.266, 5.713], [7.738, 0.859, 7.54], [6.25, 4.49, 10.325], [0.888, 8.255, 5.972], [6.811, 3.658, 6.403], [10.257, 7.167, 10.569], [2.958, 9.655, 11.619], [4.859, 0.7, 7.358], [0.084, 4.556, 9.258], [3.031, 7.101, 12.101], [4.977, 0.91, 12.647], [3.263, 0.778, 7.792], [5.813, 3.349, 9.287], [3.226, 4.766, 10.95], [3.914, 7.117, 8.838], [10.159, 9.804, 7.676], [5.855, 0.854, 11.279], [6.037, 6.415, 6.853], [4.265, 3.652, 8.819], [9.733, 3.963, 13.173], [5.816, 1.941, 10.067], [1.515, 3.766, 9.221], [4.072, 6.057, 11.46], [0.844, 1.93, 6.518], [7.196, 6.24, 8.011], [6.655, 10.052, 5.66], [10.175, 5.834, 5.532], [0.329, 2.216, 14.584], [0.461, 6.095, 9.608], [2.39, 1.992, 7.081], [0.881, 8.28, 10.857], [3.716, 9.843, 10.158], [7.415, 8.677, 6.055], [9.311, 9.433, 12.143], [9.613, 4.201, 10.534], [3.193, 0.688, 9.412], [9.21, 0.554, 8.187], [8.287, 7.394, 8.43], [9.472, 2.399, 13.548], [6.299, 2.237, 5.797], [8.869, 8.301, 5.41], [2.004, 8.354, 12.021], [10.222, 1.77, 7.718], [7.774, 5.376, 12.167], [7.361, 0.574, 11.706], [6.38, 4.593, 11.944], [7.6, 8.695, 7.697], [9.147, 0.43, 9.806], [2.43, 9.941, 7.322], [9.294, 4.932, 11.976], [2.692, 7.654, 20.982], [10.268, 10.056, 15.321], [7.513, 8.456, 20.47], [6.267, 9.044, 25.578], [5.778, 1.975, 18.723], [0.769, 7.683, 16.477], [2.769, 9.047, 25.58], [6.262, 5.436, 21.95], [3.612, 9.364, 17.126], [7.681, 3.889, 16.972], [5.099, 8.464, 14.874], [4.514, 6.642, 23.576], [0.924, 6.424, 18.979], [1.225, 9.143, 18.845], [4.512, 2.644, 25.152], [9.766, 6.606, 25.537], [1.016, 9.366, 23.767], [2.766, 3.792, 25.59], [3.008, 2.686, 21.723], [6.263, 1.351, 25.523], [9.302, 2.902, 17.579], [2.766, 10.481, 24.047], [1.008, 1.396, 23.567], [6.268, 10.482, 24.05], [4.512, 1.391, 23.566], [5.743, 2.701, 20.851], [9.767, 10.486, 24.053], [9.767, 9.049, 25.585], [4.115, 3.353, 18.052], [4.517, 9.364, 23.761], [8.016, 1.395, 23.571], [4.518, 7.898, 25.157], [1.146, 2.838, 21.656], [7.271, 3.996, 20.808], [1.013, 2.644, 25.157], [6.972, 7.129, 18.792], [6.261, 3.793, 25.58], [4.328, 6.64, 21.434], [7.925, 10.365, 20.938], [8.584, 7.04, 21.576], [8.019, 7.898, 25.158], [7.537, 1.202, 19.492], [6.264, 5.232, 24.056], [2.764, 5.233, 24.062], [4.324, 1.24, 21.41], [6.908, 4.435, 15.179], [1.016, 7.9, 25.162], [9.764, 1.353, 25.528], [6.149, 0.091, 21.894], [6.872, 3.82, 18.873], [4.503, 5.673, 16.433], [9.766, 5.236, 24.063], [8.019, 6.644, 23.575], [9.561, 1.865, 19.237], [9.804, 5.522, 22.032], [9.025, 2.941, 20.848], [8.017, 4.118, 23.77], [8.02, 9.367, 23.765], [2.924, 5.36, 21.972], [2.766, 6.605, 25.533], [5.105, 0.397, 15.31], [2.762, 1.351, 25.518], [1.015, 4.119, 23.775], [6.269, 6.602, 25.528], [0.834, 9.907, 20.846], [1.021, 1.207, 17.202], [4.511, 4.115, 23.765], [8.014, 2.646, 25.157], [9.763, 3.795, 25.589], [1.177, 6.235, 21.23], [2.601, 10.461, 21.848], [1.012, 6.647, 23.579], [9.59, 10.369, 19.566], [1.539, 8.639, 13.506], [6.017, 0.033, 17.652], [6.282, 3.184, 12.607], [6.146, 2.39, 14.536], [0.368, 7.807, 18.111], [0.882, 0.836, 15.569], [9.702, 10.41, 21.99], [2.43, 0.426, 14.937], [8.244, 1.996, 14.444], [1.042, 4.379, 20.53], [5.28, 6.725, 19.68], [6.355, 2.402, 16.794], [8.065, 5.892, 20.057], [3.66, 4.185, 16.592], [4.329, 0.889, 19.493], [6.212, 8.093, 17.101], [0.866, 1.451, 20.259], [2.008, 4.484, 16.633], [8.298, 7.426, 14.675], [3.972, 9.922, 13.719], [4.013, 3.201, 15.212], [7.469, 5.892, 17.309], [5.158, 9.519, 16.526], [6.609, 6.591, 15.376], [9.827, 8.335, 13.793], [9.161, 7.927, 18.237], [10.351, 7.938, 21.126]]}, "structure_after_r2SCAN": {"cell_angstrom": [10.5, 10.5, 31.0], "elements": "Si O O Si O O Si O O O O O O O O O O O Si Si O Si O O O O Si Si O O Si O O Si Si O Si O Si Si O O O O Si Si O O O O O O O Si Si O O O Si Si Si O O Si O O O Si O O O Si O O O O Hf O O O O Hf O O O O Hf O O O O O O Hf O Hf O O Hf O O O O Hf Hf Hf Hf Hf O Hf Hf Hf Hf O Hf Hf Hf O Hf O O O O Hf O Hf O O O O O O O O O O Hf O O Hf O Hf O O O O O O Yb Tc Tc O O O O O O O Tc O O O O O Yb O O Tc Yb Yb O O", "tags": "0010011010001101100100001001101110110010011110000110110111001001011101011112112111121122221212222122122211212111212211221112211122121222112221121111111111111111111111111111", "positions_angstrom": [[9.808, 4.388, 6.206], [6.827, 3.411, 8.0], [10.065, 6.425, 12.044], [0.954, 9.727, 6.654], [6.502, 7.398, 5.658], [4.762, 6.737, 10.174], [2.967, 4.466, 9.358], [2.878, 5.903, 8.562], [8.781, 7.56, 9.966], [0.759, 0.532, 5.668], [5.803, 4.938, 6.21], [9.678, 7.114, 7.661], [5.216, 5.609, 12.506], [5.281, 9.992, 10.469], [9.866, 4.404, 7.821], [3.321, 8.558, 9.245], [9.676, 1.543, 12.166], [4.779, 7.23, 7.495], [6.358, 0.833, 6.642], [8.914, 0.277, 11.426], [8.28, 4.0, 5.812], [10.03, 7.358, 6.098], [0.396, 3.266, 5.713], [7.738, 0.859, 7.54], [6.231, 4.522, 10.29], [0.888, 8.255, 5.972], [6.811, 3.658, 6.403], [10.258, 7.178, 10.568], [2.97, 9.651, 11.578], [4.859, 0.7, 7.358], [0.082, 4.558, 9.255], [3.01, 7.091, 12.112], [4.938, 0.938, 12.591], [3.263, 0.778, 7.792], [5.814, 3.351, 9.279], [3.214, 4.76, 10.948], [3.914, 7.117, 8.838], [10.159, 9.804, 7.676], [5.857, 0.852, 11.253], [6.037, 6.415, 6.853], [4.265, 3.652, 8.819], [9.697, 3.982, 13.163], [5.848, 1.934, 10.036], [1.511, 3.764, 9.215], [4.055, 6.049, 11.47], [0.844, 1.93, 6.518], [7.196, 6.24, 8.011], [6.655, 10.052, 5.66], [10.175, 5.834, 5.532], [0.297, 2.198, 14.516], [0.458, 6.097, 9.609], [2.39, 1.992, 7.081], [0.894, 8.281, 10.84], [3.725, 9.845, 10.127], [7.415, 8.677, 6.055], [9.37, 9.431, 12.158], [9.609, 4.209, 10.529], [3.185, 0.701, 9.41], [9.21, 0.554, 8.187], [8.287, 7.394, 8.43], [9.415, 2.416, 13.498], [6.299, 2.237, 5.797], [8.869, 8.301, 5.41], [2.012, 8.366, 12.002], [10.222, 1.77, 7.718], [7.765, 5.414, 12.116], [7.344, 0.492, 11.699], [6.393, 4.593, 11.906], [7.6, 8.695, 7.697], [9.136, 0.404, 9.8], [2.43, 9.941, 7.322], [9.281, 4.953, 11.96], [2.623, 7.638, 20.715], [10.171, 10.083, 15.267], [7.458, 8.503, 20.27], [6.183, 9.088, 25.342], [5.726, 2.054, 18.569], [0.572, 7.653, 16.199], [2.685, 9.091, 25.344], [6.157, 5.449, 21.732], [3.617, 9.327, 17.027], [7.62, 3.934, 16.803], [5.034, 8.507, 14.725], [4.43, 6.685, 23.34], [0.827, 6.42, 18.732], [1.11, 9.141, 18.563], [4.428, 2.687, 24.916], [9.681, 6.649, 25.301], [0.931, 9.41, 23.531], [2.681, 3.836, 25.353], [2.947, 2.725, 21.504], [6.179, 1.394, 25.287], [9.253, 2.967, 17.386], [2.682, 10.525, 23.81], [0.924, 1.439, 23.331], [6.183, 10.526, 23.814], [4.427, 1.435, 23.33], [5.703, 2.72, 20.663], [9.683, 10.529, 23.817], [9.683, 9.093, 25.348], [4.1, 3.498, 17.828], [4.432, 9.408, 23.525], [7.932, 1.438, 23.334], [4.433, 7.941, 24.92], [1.09, 2.854, 21.452], [7.219, 4.026, 20.631], [0.929, 2.687, 24.921], [6.909, 7.141, 18.636], [6.176, 3.836, 25.343], [4.248, 6.64, 21.212], [7.852, 10.419, 20.74], [8.533, 7.106, 21.371], [7.934, 7.942, 24.921], [7.483, 1.231, 19.276], [6.18, 5.276, 23.82], [2.68, 5.277, 23.826], [4.237, 1.265, 21.192], [6.83, 4.445, 15.024], [0.932, 7.943, 24.926], [9.68, 1.397, 25.291], [6.068, 0.122, 21.67], [6.832, 3.861, 18.708], [4.364, 5.758, 16.126], [9.682, 5.279, 23.827], [7.935, 6.687, 23.338], [9.493, 1.903, 19.03], [9.718, 5.578, 21.81], [8.957, 2.957, 20.643], [7.932, 4.161, 23.534], [7.936, 9.41, 23.528], [2.834, 5.386, 21.762], [2.682, 6.648, 25.297], [5.028, 0.435, 15.232], [2.677, 1.394, 25.282], [0.931, 4.163, 23.539], [6.185, 6.646, 25.291], [0.73, 9.945, 20.596], [0.795, 1.234, 17.176], [4.427, 4.158, 23.528], [7.93, 2.69, 24.92], [9.679, 3.838, 25.353], [1.105, 6.255, 21.005], [2.519, 10.503, 21.612], [0.928, 6.69, 23.343], [9.522, 10.391, 19.364], [1.58, 8.73, 13.482], [5.947, 0.053, 17.555], [6.37, 3.142, 12.489], [6.088, 2.391, 14.431], [0.266, 7.788, 17.869], [0.771, 0.849, 15.548], [9.631, 10.424, 21.772], [2.338, 0.417, 15.04], [8.207, 2.0, 14.414], [0.961, 4.403, 20.332], [5.21, 6.749, 19.468], [6.318, 2.42, 16.65], [7.984, 5.937, 19.884], [3.591, 4.241, 16.349], [4.234, 0.994, 19.267], [6.206, 8.12, 16.914], [0.775, 1.483, 20.054], [1.928, 4.46, 16.384], [8.208, 7.437, 14.541], [3.858, 9.968, 13.694], [3.983, 3.213, 15.014], [7.364, 5.914, 17.135], [5.154, 9.538, 16.42], [6.487, 6.6, 15.202], [9.845, 8.28, 13.826], [9.075, 7.936, 18.056], [10.299, 7.967, 20.871]]}, "run_times": ["melt and quench of 2 cells with the learned potential PET-MAD, 64 runs (172 atoms): 3,918 to 6,129 s each on 4 vCPUs (AMD EPYC).", "r²SCAN relaxation in VASP, 125 runs (172 atoms): 1,512 to 23,569 s each on 16 vCPUs (AMD EPYC, Intel Xeon).", "HSE06 single point in VASP, 4 runs (172 atoms): 1,584 to 2,868 s each on 16 vCPUs (AMD EPYC).", "r²SCAN relaxation in VASP, with no result as it passed its time limit, 2 runs: 24,004 s each on 16 vCPUs (AMD EPYC)."]}